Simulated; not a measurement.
{"formula": "Cs3Au3As2", "space_group": "R-3m", "property": "Bader charges", "method": {"name": "r²SCAN+rVV10, with Bader's analysis of the density", "program": "our DFT code", "known_error": "In our tests on over 100 crystals, our DFT code's and VASP's mean charges of an element differed by 0.01 e in the median, and by about 0.3 e at most, in perchlorates, where our DFT code's match a calculation with all the electrons."}, "notes": ["A Bader charge is not an oxidation state: in a salt it's usually smaller, and in an alloy it also counts how the atoms share the space.", "Our own script averages the atoms' charges, and gives any maximum of the density on a bond between two like atoms of a non-metal or metalloid to those atoms.", "The values leave out spin–orbit coupling.", "The remaining notes are on the crystal's structure and ground state.", "The gap in r²SCAN+rVV10 is typically 20 to 30% too narrow, by our tests.", "With spin–orbit coupling a gap in r²SCAN+rVV10 is usually too narrow, so it needn't be nearer the real one than the gap without."], "structure": {"cell": {"a": 6.515, "c": 21.094}, "sites": [["Cs", "3a", 0, 0, 0], ["Cs", "6c", 0, 0, 0.413], ["Au", "9d", 0.5, 0, 0.5], ["As", "6c", 0, 0, 0.2443]], "relaxed_in": "r²SCAN+rVV10", "starting_structure": "a calculated one, made by putting other elements into a structure from the Materials Project or the Crystallography Open Database and relaxing it with the learned potential PET-OMat"}, "values": {"mean_charges_e": {"Cs": 0.75, "Au": -0.41, "As": -0.51}, "mean_basin_volumes_Å3": {"Cs": 36.6, "Au": 28.5, "As": 31.6}}, "ground_state": {"method": "r²SCAN+rVV10", "program": "our DFT code", "energy_above_hull_meV_per_atom": 0, "magnetic_order": "none"}, "run_times": {"this_property": ["Our DFT code, r²SCAN+rVV10 single point with Bader charges (8 atoms, 196 k-points): 30 s on 4 vCPUs (Intel Xeon)."]}}